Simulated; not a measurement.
{"material": "amorphous SiO₂/largely crystalline HfO₂ with an oxide layer of 75% Mg and 25% Y", "family": "dipole layers between amorphous silica and largely crystalline hafnia", "design": {"dopant": "Mg", "codopant": "Y", "share": 25}, "added_cations_1e14_per_cm2": {"Mg": 5.44, "Y": 1.81}, "method": "Learned potentials made this structure. NEP89 quenched the two films, and PET-MAD relaxed them, and then, with every mass set to 25 u, melted the middle of the stack at 5000 K, held it at 3200 K for 4.5 ps, cooled it to 1400 K in 9 ps and then to 100 K, and relaxed it. r²SCAN at 500 eV (PAW, Γ point, dipole correction) then relaxed it for up to 12 steps, towards 0.12 eV/Å. Atoms tagged 0 stayed where the potentials put them, and those tagged 2 moved as one body. The undoped stacks' and crystalline oxides' values were calculated beforehand in the DFT code, with the same PAW files. A threshold shift is the vacuum step of a blank, which is the same stack with a layer of HfO₂, less this stack's.", "check_against_measurements": "This method missed its check: for six elements, differences between mean shifts were 0.32 V off, where 0.25 was allowed and predicting no change gives 0.44. That supports a large change's direction, and not its size. The other quantities are unchecked. Measured with Y alone, in other stacks: −0.14 V for 0.1 nm of its oxide, and −0.22 V for 0.7 nm (Zheng et al., IEEE Transactions on Electron Devices, 2022).", "limits": "There is no silicon channel, gate metal or fixed charge, and the layer was put at the interface by hand. The potentials have no explicit long-range electrostatics. PET-MAD's energies favour large dipoles more than r²SCAN's do, so it probably exaggerates differences between layers. The slab's free faces can set its gap. The melt's height is fixed by an assumed volume for each oxide, which the added thickness mostly repeats.", "note": "This is one small glass. Its step scatters from glass to glass by 0.6 to 1.2 V, depending on the layer, so only the mean of many is a prediction. A state's shares are as the DFT code divides it among the atoms, and another division would give other shares.", "zero_of_the_shifts": "The blank only adds HfO₂ to HfO₂, which should shift nothing, yet its vacuum step lies 0.26 ± 0.05 V from that of the stack with no layer, for an unknown cause. So the zero of these shifts is unsure by about that much, and those from the blank were mostly more negative than the measured ones.", "threshold_shift_of_all_cells_V": {"mean": -0.3, "standard_error": 0.068, "cells": 128, "mean_from_the_stack_with_no_layer": -0.035}, "r2SCAN": {"vacuum_step_hafnia_less_silica_eV": -0.393, "slab_gap_eV": 4.222, "highest_filled_state_shares": {"O": 0.95, "Si": 0.0, "Hf": 0.04, "Mg": 0.0, "Y": 0.0}, "lowest_empty_state_shares": {"O": 0.62, "Si": 0.35, "Hf": 0.01, "Mg": 0.02, "Y": 0.0}, "threshold_shift_V": -0.573, "largest_force_left_eV_per_angstrom": 0.381, "dopants": {"Mg": {"effective_coordination_number": 4.07, "oxygen_bond_angstrom": 1.988, "share_of_its_oxygens_on_Si": 0.59, "share_of_its_oxygens_on_Hf": 0.5}, "Y": {"effective_coordination_number": 5.5, "oxygen_bond_angstrom": 2.255, "share_of_its_oxygens_on_Si": 0.4, "share_of_its_oxygens_on_Hf": 0.7}}, "Si_O_Si_bridges": 41, "oxygens_on_one_Si": 14, "O_O_bonds": 0}, "HSE06_on_that_structure": {"vacuum_step_hafnia_less_silica_eV": -0.47, "slab_gap_eV": 5.216}, "structure_from_the_learned_potentials": {"cell_angstrom": [10.5, 10.5, 28.0], "elements": "O Si Si Si O O O Si O O O O O O O Si O O Si Si O O Si O O Si O O Si O Si O Si O Si O O O Si O O O O O Si Si O O O Si O O O O Si O O Si O O O O O Si O Si O Si Si Si O O O O Hf O O O Hf Hf O Hf O Hf Hf O O Hf O O O O Hf O O O O Hf Hf O O O Hf O O Hf O O O O Hf O Hf Hf O O Hf Hf Hf O O O O O O O O O Hf O O Hf Hf Hf Hf O O O O Hf O O O O Mg O Y O O O Mg Y O O Mg O Mg Mg O Mg O", "tags": "00010101100101010011101101110001011110000001000010010101011110101100010112121211111222221212111212222222112122211212121121221211112122121122211111111111111111111", "positions_angstrom": [[7.743, 0.365, 5.412], [9.655, 6.299, 8.031], [7.18, 1.645, 6.287], [8.692, 7.025, 10.957], [1.966, 5.513, 5.614], [2.367, 3.264, 9.602], [10.245, 7.582, 7.246], [2.566, 9.651, 10.149], [2.43, 0.76, 10.488], [6.762, 8.245, 5.218], [7.498, 1.3, 7.865], [0.205, 2.034, 10.908], [8.402, 5.485, 7.38], [6.049, 9.778, 12.559], [0.429, 5.288, 7.952], [0.285, 8.895, 12.028], [3.124, 0.401, 6.639], [3.268, 7.054, 7.376], [3.303, 0.334, 14.093], [5.888, 3.864, 12.587], [7.101, 7.19, 10.747], [9.973, 4.476, 5.661], [5.627, 6.507, 10.938], [4.91, 7.373, 12.119], [5.882, 6.712, 7.205], [1.809, 4.982, 14.057], [9.3, 8.543, 11.308], [7.192, 10.043, 9.895], [1.796, 0.036, 7.508], [5.55, 1.588, 6.088], [4.544, 6.226, 7.963], [1.467, 8.741, 10.947], [3.195, 3.532, 8.055], [9.362, 6.561, 9.589], [9.794, 6.662, 13.702], [10.259, 2.232, 13.618], [8.732, 7.161, 14.796], [1.057, 1.199, 8.403], [6.973, 10.341, 8.414], [4.412, 6.795, 5.078], [4.245, 4.676, 7.581], [9.366, 8.758, 5.226], [4.045, 2.17, 8.164], [5.832, 4.99, 11.423], [7.913, 9.271, 5.807], [8.308, 4.665, 5.983], [7.144, 5.593, 5.179], [2.264, 9.379, 8.554], [0.183, 5.392, 14.182], [2.872, 6.86, 5.799], [5.365, 10.351, 8.056], [4.769, 6.456, 9.556], [7.734, 9.245, 7.456], [4.036, 9.301, 10.709], [6.051, 6.814, 5.593], [5.125, 2.504, 12.177], [7.751, 3.126, 5.957], [9.984, 1.353, 12.278], [0.251, 10.414, 12.505], [3.556, 9.378, 13.341], [5.8, 7.51, 15.294], [1.903, 3.441, 7.043], [9.032, 6.19, 12.295], [0.908, 4.65, 6.52], [2.19, 4.329, 12.669], [4.678, 9.008, 12.183], [0.64, 10.018, 6.537], [0.274, 8.526, 6.046], [4.538, 0.976, 7.206], [1.424, 1.878, 9.826], [1.712, 7.989, 5.408], [7.32, 3.368, 13.084], [6.966, 9.366, 16.767], [2.234, 5.795, 21.1], [10.118, 2.295, 18.687], [10.208, 2.3, 20.894], [8.419, 0.958, 12.217], [2.235, 9.296, 21.103], [4.685, 2.311, 18.874], [4.87, 5.888, 18.782], [8.76, 2.52, 17.054], [10.174, 5.734, 18.653], [6.212, 0.444, 19.088], [3.701, 9.294, 22.501], [6.365, 0.551, 21.399], [7.48, 2.302, 21.101], [4.953, 5.8, 20.917], [6.365, 7.549, 21.399], [8.907, 5.544, 17.051], [4.996, 0.548, 22.873], [4.06, 9.679, 16.992], [7.811, 4.051, 22.918], [10.239, 9.289, 18.787], [6.119, 4.09, 19.295], [0.925, 3.979, 19.123], [7.478, 9.301, 21.104], [4.064, 5.128, 16.761], [3.701, 2.294, 22.501], [8.958, 2.299, 22.482], [10.25, 7.55, 22.848], [7.81, 0.552, 22.916], [10.206, 5.799, 20.894], [3.7, 5.794, 22.499], [4.952, 9.3, 20.918], [0.766, 7.495, 19.305], [2.365, 0.451, 17.441], [2.553, 7.544, 22.917], [3.6, 2.264, 17.054], [2.553, 4.044, 22.917], [4.996, 7.546, 22.874], [1.121, 0.545, 21.382], [2.697, 1.53, 13.225], [4.6, 5.987, 15.072], [1.121, 4.044, 21.379], [3.614, 0.543, 19.078], [2.552, 0.544, 22.922], [7.459, 4.184, 17.708], [8.958, 5.798, 22.481], [2.255, 3.989, 17.405], [6.882, 4.175, 15.727], [10.251, 4.046, 22.85], [9.002, 0.418, 18.451], [10.248, 0.549, 22.849], [4.996, 4.048, 22.875], [3.675, 7.489, 18.568], [4.954, 2.301, 20.918], [6.164, 2.379, 17.474], [6.455, 6.023, 17.512], [4.905, 9.268, 18.795], [4.815, 0.671, 14.631], [2.236, 2.293, 21.103], [7.722, 7.311, 16.558], [1.12, 7.546, 21.379], [8.957, 9.299, 22.481], [7.433, 0.776, 17.261], [7.48, 5.8, 21.102], [2.237, 0.359, 15.329], [6.055, 7.649, 19.346], [7.811, 7.549, 22.916], [6.365, 4.05, 21.4], [10.206, 9.299, 20.894], [3.599, 4.067, 18.974], [1.169, 9.286, 17.381], [7.225, 1.391, 15.183], [5.378, 9.413, 15.532], [0.916, 0.603, 19.234], [8.582, 3.175, 14.83], [1.996, 3.856, 15.264], [1.041, 2.207, 17.174], [8.958, 4.033, 19.098], [3.185, 2.866, 11.941], [5.218, 2.718, 15.515], [5.01, 4.444, 13.872], [9.013, 7.885, 18.026], [6.578, 1.209, 13.122], [2.755, 6.273, 14.469], [1.4, 2.075, 14.667], [1.986, 7.535, 17.697], [0.335, 7.849, 13.245], [7.742, 9.765, 11.565], [1.241, 5.767, 17.34]]}, "structure_after_r2SCAN": {"cell_angstrom": [10.5, 10.5, 28.0], "elements": "O Si Si Si O O O Si O O O O O O O Si O O Si Si O O Si O O Si O O Si O Si O Si O Si O O O Si O O O O O Si Si O O O Si O O O O Si O O Si O O O O O Si O Si O Si Si Si O O O O Hf O O O Hf Hf O Hf O Hf Hf O O Hf O O O O Hf O O O O Hf Hf O O O Hf O O Hf O O O O Hf O Hf Hf O O Hf Hf Hf O O O O O O O O O Hf O O Hf Hf Hf Hf O O O O Hf O O O O Mg O Y O O O Mg Y O O Mg O Mg Mg O Mg O", "tags": "00010101100101010011101101110001011110000001000010010101011110101100010112121211111222221212111212222222112122211212121121221211112122121122211111111111111111111", "positions_angstrom": [[7.743, 0.365, 5.412], [9.655, 6.299, 8.031], [7.18, 1.645, 6.287], [8.785, 7.16, 10.938], [1.966, 5.513, 5.614], [2.369, 3.297, 9.578], [10.245, 7.582, 7.246], [2.674, 9.653, 10.102], [2.49, 0.741, 10.421], [6.762, 8.245, 5.218], [7.498, 1.3, 7.865], [0.271, 2.122, 10.825], [8.402, 5.485, 7.38], [6.144, 9.86, 12.44], [0.429, 5.288, 7.952], [0.446, 8.98, 11.971], [3.124, 0.401, 6.639], [3.268, 7.054, 7.376], [3.371, 0.748, 13.71], [5.797, 4.078, 12.314], [7.212, 7.531, 10.72], [9.973, 4.476, 5.661], [5.797, 6.699, 10.879], [4.983, 7.492, 12.077], [5.882, 6.712, 7.205], [1.943, 5.41, 13.944], [9.483, 8.657, 11.2], [7.235, 10.205, 9.916], [1.796, 0.036, 7.508], [5.55, 1.588, 6.088], [4.544, 6.226, 7.963], [1.662, 8.717, 10.964], [3.195, 3.532, 8.055], [9.357, 6.568, 9.578], [9.877, 6.853, 13.686], [10.437, 2.374, 13.484], [8.791, 7.468, 14.678], [1.057, 1.199, 8.403], [6.973, 10.341, 8.414], [4.412, 6.795, 5.078], [4.245, 4.676, 7.581], [9.366, 8.758, 5.226], [4.045, 2.17, 8.164], [6.353, 5.28, 11.376], [7.913, 9.271, 5.807], [8.308, 4.665, 5.983], [7.144, 5.593, 5.179], [2.264, 9.379, 8.554], [0.322, 5.673, 14.242], [2.872, 6.86, 5.799], [5.365, 10.351, 8.056], [4.867, 6.491, 9.547], [7.734, 9.245, 7.456], [4.201, 9.328, 10.514], [6.051, 6.814, 5.593], [4.834, 3.109, 11.526], [7.751, 3.126, 5.957], [10.145, 1.439, 12.202], [0.412, 10.515, 12.386], [3.594, 9.747, 13.024], [5.951, 7.955, 15.004], [1.903, 3.441, 7.043], [9.127, 6.346, 12.279], [0.908, 4.65, 6.52], [2.186, 5.015, 12.422], [4.752, 9.139, 12.04], [0.64, 10.018, 6.537], [0.274, 8.526, 6.046], [4.538, 0.976, 7.206], [1.499, 1.865, 9.796], [1.712, 7.989, 5.408], [6.916, 3.136, 13.005], [6.92, 9.537, 16.914], [2.611, 6.012, 20.775], [10.447, 2.473, 18.349], [10.584, 2.517, 20.568], [8.558, 1.073, 12.232], [2.612, 9.513, 20.778], [4.999, 2.523, 18.585], [5.193, 6.078, 18.459], [9.011, 2.617, 16.709], [10.566, 5.887, 18.412], [6.52, 0.76, 18.898], [4.078, 9.511, 22.175], [6.742, 0.768, 21.073], [7.857, 2.52, 20.776], [5.329, 6.018, 20.591], [6.742, 7.766, 21.074], [9.112, 5.979, 17.021], [5.372, 0.765, 22.548], [4.367, 10.038, 16.615], [8.188, 4.268, 22.592], [10.607, 9.537, 18.47], [6.502, 4.34, 18.955], [1.29, 4.181, 18.829], [7.854, 9.518, 20.778], [4.35, 5.295, 16.392], [4.077, 2.511, 22.175], [9.334, 2.517, 22.156], [10.627, 7.767, 22.523], [8.186, 0.769, 22.591], [10.583, 6.016, 20.568], [4.076, 6.012, 22.173], [5.329, 9.517, 20.592], [1.081, 7.704, 18.956], [2.704, 0.674, 17.133], [2.929, 7.761, 22.592], [3.863, 2.515, 16.783], [2.93, 4.262, 22.591], [5.373, 7.763, 22.548], [1.498, 0.762, 21.056], [2.645, 1.939, 12.919], [4.775, 6.411, 14.805], [1.498, 4.262, 21.053], [3.974, 0.748, 18.763], [2.929, 0.761, 22.596], [7.82, 4.394, 17.347], [9.334, 6.016, 22.156], [2.574, 4.221, 17.112], [7.303, 4.241, 15.37], [10.628, 4.263, 22.524], [9.326, 0.683, 18.297], [10.625, 0.766, 22.524], [5.373, 4.265, 22.55], [4.048, 7.731, 18.114], [5.33, 2.518, 20.592], [6.429, 2.598, 17.157], [6.622, 6.144, 17.031], [5.288, 9.462, 18.386], [4.906, 1.174, 14.107], [2.612, 2.51, 20.778], [7.858, 7.627, 16.454], [1.497, 7.763, 21.054], [9.333, 9.516, 22.156], [7.675, 0.95, 17.19], [7.856, 6.017, 20.776], [2.449, 0.685, 15.038], [6.433, 7.793, 18.985], [8.188, 7.766, 22.59], [6.742, 4.267, 21.074], [10.583, 9.516, 20.568], [3.938, 4.318, 18.682], [1.528, 9.513, 17.048], [7.292, 1.058, 15.102], [5.789, 9.952, 15.207], [1.3, 0.856, 18.885], [8.548, 2.773, 14.494], [2.323, 4.164, 14.963], [1.299, 2.48, 16.784], [9.323, 4.16, 18.733], [2.962, 3.439, 11.724], [5.384, 3.121, 15.247], [5.097, 4.815, 13.62], [9.258, 8.458, 17.613], [6.418, 1.295, 12.726], [2.879, 6.703, 14.42], [1.524, 2.407, 14.618], [2.302, 7.75, 17.299], [0.435, 8.019, 13.233], [7.901, 9.828, 11.542], [1.544, 5.97, 17.031]]}, "run_times": ["melt and quench of 2 cells with the learned potential PET-MAD, 64 runs (161 atoms): 2,203 to 5,291 s each on 4 vCPUs (AMD EPYC, Intel Xeon).", "r²SCAN relaxation, 128 runs (161 atoms): 107 to 1,640 s each on 16 vCPUs (AMD EPYC, Intel Xeon).", "HSE06 single point, 4 runs (161 atoms): 355 to 599 s each on 16 vCPUs (AMD EPYC)."]}